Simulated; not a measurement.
{"formula": "Na2Al(OH)4Cl", "space_group": "P4/nmm", "property": "Seebeck coefficient against doping and temperature", "of": {"carriers": "holes"}, "method": {"name": "Boltzmann equation at a constant relaxation time, on r²SCAN's bands with spin–orbit coupling", "program": "The DFT code and BoltzTraP2 26.3.1", "known_error": "In our only tests with gaps over 1 eV in r²SCAN, on three oxides and TiCoSb, whose gaps reach 2.2 eV, it fell short of all 14 measured coefficients, typically by a third."}, "notes": ["BoltzTraP2 interpolated the bands from 89 k-points that symmetry leaves distinct, and misses further points near the edges by about 1 meV.", "Each mass is that of one parabolic band with as many holes and the same conductivity or Seebeck coefficient.", "The values without an axis are for grains of all orientations side by side.", "While one sign of carrier conducts, the coefficient depends on how the relaxation time changes with energy, and not on its length. The second set of values has scattering in proportion to the density of states, which in doped crystals missed measurements by more, nearly always falling short, and sometimes had the wrong sign.", "Doping only moves the Fermi level in the static crystal's bands, which is crude at 10²¹ per cm³. Phonon drag and polarons are left out, and whether the crystal can be so doped or so heated isn't calculated.", "The remaining notes are on the crystal's structure and ground state.", "The gap in r²SCAN is typically 20 to 30% too narrow, by our tests."], "caution": "Some of these results are doubtful; see the notes after them.", "values": {"net_doping_per_cm3": [1e+18, 1e+19, 1e+20, 1e+21], "seebeck_coefficient_microvolt_per_K": {"300 K": [702, 504, 307, 123], "600 K": [764, 566, 368, 169], "900 K": [793, 594, 396, 196]}, "seebeck_coefficient_with_scattering_by_density_of_states_microvolt_per_K": {"300 K": [658, 460, 267, 104], "600 K": [738, 540, 342, 149], "900 K": [771, 572, 374, 176]}, "seebeck_coefficient_by_axis_microvolt_per_K": {"a": {"300 K": [704, 506, 309, 124], "600 K": [763, 565, 366, 168], "900 K": [790, 592, 393, 193]}, "c": {"300 K": [669, 471, 275, 111], "600 K": [781, 583, 386, 207], "900 K": [842, 644, 447, 256]}}, "conductivity_over_relaxation_time_1e18_per_ohm_m_s": {"300 K": [0.0068, 0.068, 0.68, 6.4], "600 K": [0.006, 0.06, 0.59, 5.6], "900 K": [0.0049, 0.049, 0.49, 4.6]}, "conductivity_over_relaxation_time_by_axis_1e18_per_ohm_m_s": {"a": {"300 K": [0.0097, 0.097, 0.96, 9.3], "600 K": [0.0085, 0.085, 0.85, 8.0], "900 K": [0.007, 0.07, 0.69, 6.4]}, "c": {"300 K": [0.0011, 0.011, 0.1, 0.77], "600 K": [0.00086, 0.0086, 0.085, 0.8], "900 K": [0.00082, 0.0082, 0.082, 0.81]}}, "fermi_level_below_the_valence_band_top_eV": {"300 K": [-0.15, -0.09, -0.03, 0.06], "600 K": [-0.35, -0.23, -0.11, 0.03], "900 K": [-0.57, -0.39, -0.21, -0.02]}, "conductivity_mass_in_electron_masses": {"300 K": [4.1, 4.1, 4.2, 4.4], "600 K": [4.7, 4.7, 4.7, 5.0], "900 K": [5.7, 5.7, 5.8, 6.2]}, "seebeck_mass_in_electron_masses": {"300 K": [5.0, 5.0, 5.0, 4.7], "600 K": [4.1, 4.1, 4.0, 3.7], "900 K": [3.4, 3.4, 3.4, 3.1]}, "highest_power_factor_over_relaxation_time_1e10_W_per_m_K2_s": {"300 K": 10, "600 K": 16, "900 K": 18}, "doping_at_that_power_factor_per_cm3": {"300 K": 6e+20, "600 K": 9e+20, "900 K": 1e+21}, "seebeck_coefficient_at_that_power_factor_microvolt_per_K": {"300 K": 160, "600 K": 183, "900 K": 196}, "gap_of_these_bands_eV": 5.36}, "structure": {"origin_choice": 2, "cell": {"a": 7.509, "c": 4.999}, "sites": [["Na", "4d", 0, 0, 0], ["Al", "2b", 0.75, 0.25, 0.5], ["O", "8i", 0.25, 0.5641, 0.2836], ["H", "8i", 0.25, 0.0424, 0.3926], ["Cl", "2c", 0.25, 0.25, 0.7355]], "relaxed_in": "r²SCAN", "starting_structure": "a calculated one from the Materials Project"}, "ground_state": {"method": "r²SCAN", "program": "dft", "energy_above_hull_meV_per_atom": 6, "magnetic_order": "none"}, "notes_on_the_results": {"notes": ["The bands have a gap of 5.36 eV, against a gap of 5.36 eV without spin–orbit coupling.", "Within 0.3 eV of their top, the valence bands have maxima at Γ (one valley).", "The highest power factor is sought among the dopings of 10¹⁷ to 10²¹ per cm³ that give the coefficient the carriers' own sign, and leave the Fermi level within 0.5 eV of the gap. At 900 K it is still rising at one of those limits."]}, "run_times": {"this_property": ["r²SCAN+SOC single point with band energies, 3 runs (24 atoms, 45 k-points): from 8 s (bands at 17 k-points) to 23 s (bands at 72 k-points) on 16 vCPUs (AMD EPYC), summing to 43 s.", "BoltzTraP2, band interpolation and Boltzmann transport (24 atoms, 16 bands, 89 irreducible k-points): 5 s on 4 vCPUs (AMD EPYC).", "BoltzTraP2, band interpolation and search for valleys (24 atoms, 16 bands, 89 irreducible k-points): 2 s on 4 vCPUs (AMD EPYC).", "Together these used 12 vCPU-minutes."]}}